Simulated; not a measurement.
{"series": "Ions by the loss of CO from Cr(CO)4L (L neutral), in the gas", "what_changes": "the ligand L", "about": "These values are gathered from the members' own records, and the series may have further members that aren't given here. A pair of members is compared in the methods that have both. The methods disagree on it if two put it in opposite orders, each by more than any stated margin, and it's otherwise too close to tell if one is within that margin. Signs are counted likewise. A percentage is null where the mean size is within the margin. Agreement between methods doesn't show that they're right.", "quantities": [{"quantity": "the threshold at 0 K of dissociative ionisation, in eV", "methods_and_checks": ["A threshold is the least energy that an electron has to bring for the parts at rest, with no barrier or resonance calculated, and a negative one means that the step gives out energy. Single points in PySCF, in a triple-zeta basis with diffuse functions (quadruple zeta for CCSD(T)), on ωB97X-D3(BJ) structures, with a shared spin–orbit shift and, unless the value is vertical, zero-point energy. A member may never have been made. Each ion has the lowest form that any start reached. Other isomers weren't searched for, and may lie lower. The check that follows covers only the members that are marked as within it. On 16 measured thresholds of dissociative ionisation (of halomethanes, three hydrides and three carbonyls), ωB97M-V is off by a mean of 0.25 eV (2.1%), which passes the limit of 3% that was set beforehand, as do its trends."], "members": [{"member": "e⁻ + Cr(C2H4)(CO)4 → Cr(C2H4)(CO)3⁺ + CO + 2 e⁻ (L = C2H4, ethylene)", "note": "The methods disagree on the spin of Cr(C2H4)(CO)3⁺: the quartet is lower in PBE0-D3(BJ) and r²SCAN-D4, by up to 0.25 eV. The relaxed Cr(C2H4)(CO)3⁺ is taken as the sextet in every method. ωB97M-V lies 0.84 eV outside the other functionals' range for this value, so the main value is unsure. In smaller compounds of transition metals where it did so, CCSD(T) usually lay towards the others.", "ωB97M-V": 7.39, "PBE0-D3(BJ)": 8.23, "r²SCAN-D4": 9.1, "B2GP-PLYP-D3(BJ)": 9.35}, {"member": "e⁻ + Cr(C2Me2)(CO)4 → Cr(C2Me2)(CO)3⁺ (rearranged) + CO + 2 e⁻ (L = C2Me2, 2-butyne)", "note": "Cr(C2Me2)(CO)3⁺ has 1 stretched or broken Cr–H bond (3.33 Å). So this value isn't comparable with an intact ion's. The methods disagree on the spin of Cr(C2Me2)(CO)3⁺: the quartet is lower in PBE0-D3(BJ) and r²SCAN-D4, by up to 0.32 eV. The relaxed Cr(C2Me2)(CO)3⁺ is taken as the sextet in every method. The methods disagree on the spin of Cr(C2Me2)(CO)3⁺: the doublet is lower in r²SCAN-D4 and B2GP-PLYP-D3(BJ), by up to 0.44 eV. The relaxed Cr(C2Me2)(CO)3⁺ is taken as the sextet in every method. Its own record has more doubts.", "ωB97M-V": 7.72, "PBE0-D3(BJ)": 8.58, "r²SCAN-D4": 9.43, "B2GP-PLYP-D3(BJ)": 9.69}, {"member": "e⁻ + Cr(CO)5 → Cr(CO)4⁺ + CO + 2 e⁻ (L = CO, carbonyl)", "note": "It's within the check. The methods disagree on the spin of Cr(CO)4⁺: the quartet is lower in PBE0-D3(BJ) and r²SCAN-D4, by up to 0.15 eV. The relaxed Cr(CO)4⁺ is taken as the sextet in every method. ωB97M-V lies 0.88 eV outside the other functionals' range for this value, so the main value is unsure. In smaller compounds of transition metals where it did so, CCSD(T) usually lay towards the others.", "ωB97M-V": 7.79, "PBE0-D3(BJ)": 8.68, "r²SCAN-D4": 9.55, "B2GP-PLYP-D3(BJ)": 9.73}, {"member": "e⁻ + Cr(CO)4(N2) → Cr(CO)3(N2)⁺ + CO + 2 e⁻ (L = N2, dinitrogen)", "note": "It's within the check. ωB97M-V lies 0.85 eV outside the other functionals' range for this value, so the main value is unsure. In smaller compounds of transition metals where it did so, CCSD(T) usually lay towards the others.", "ωB97M-V": 7.39, "PBE0-D3(BJ)": 8.24, "r²SCAN-D4": 9.17, "B2GP-PLYP-D3(BJ)": 9.3}, {"member": "e⁻ + Cr(CO)4(CNMe) → Cr(CO)3(CNMe)⁺ + CO + 2 e⁻ (L = CNMe, methyl isocyanide)", "note": "It's within the check. The methods disagree on the spin of Cr(CO)3(CNMe)⁺: the quartet is lower in PBE0-D3(BJ) and r²SCAN-D4, by up to 0.15 eV. The relaxed Cr(CO)3(CNMe)⁺ is taken as the sextet in every method. ωB97M-V lies 0.85 eV outside the other functionals' range for this value, so the main value is unsure. In smaller compounds of transition metals where it did so, CCSD(T) usually lay towards the others.", "ωB97M-V": 6.99, "PBE0-D3(BJ)": 7.84, "r²SCAN-D4": 8.67, "B2GP-PLYP-D3(BJ)": 8.99}, {"member": "e⁻ + Cr(CO)4(PF3) → Cr(CO)3(PF3)⁺ + CO + 2 e⁻ (L = PF3, trifluorophosphine)", "note": "The methods disagree on the spin of Cr(CO)3(PF3)⁺: the quartet is lower in PBE0-D3(BJ) and r²SCAN-D4, by up to 0.11 eV. The relaxed Cr(CO)3(PF3)⁺ is taken as the sextet in every method. ωB97M-V lies 0.77 eV outside the other functionals' range for this value, so the main value is unsure. In smaller compounds of transition metals where it did so, CCSD(T) usually lay towards the others.", "ωB97M-V": 7.91, "PBE0-D3(BJ)": 8.67, "r²SCAN-D4": 9.52, "B2GP-PLYP-D3(BJ)": 9.81}, {"member": "e⁻ + Cr(CO)4(PH3) → Cr(CO)3(PH3)⁺ + CO + 2 e⁻ (L = PH3, phosphine)", "note": "The methods disagree on the spin of Cr(CO)3(PH3)⁺: the quartet is lower in r²SCAN-D4, by up to 0.08 eV. The relaxed Cr(CO)3(PH3)⁺ is taken as the sextet in every method. ωB97M-V lies 0.81 eV outside the other functionals' range for this value, so the main value is unsure. In smaller compounds of transition metals where it did so, CCSD(T) usually lay towards the others.", "ωB97M-V": 7.2, "PBE0-D3(BJ)": 8.01, "r²SCAN-D4": 8.85, "B2GP-PLYP-D3(BJ)": 9.21}, {"member": "e⁻ + Cr(CO)4(PMe3) → Cr(CO)3(PMe3)⁺ + CO + 2 e⁻ (L = PMe3, trimethylphosphine)", "note": "The methods disagree on the spin of Cr(CO)3(PMe3)⁺: the quartet is lower in PBE0-D3(BJ) and r²SCAN-D4, by up to 0.21 eV. The relaxed Cr(CO)3(PMe3)⁺ is taken as the sextet in every method. ωB97M-V lies 0.77 eV outside the other functionals' range for this value, so the main value is unsure. In smaller compounds of transition metals where it did so, CCSD(T) usually lay towards the others.", "ωB97M-V": 7.04, "PBE0-D3(BJ)": 7.8, "r²SCAN-D4": 8.61, "B2GP-PLYP-D3(BJ)": 9.12}, {"member": "e⁻ + Cr(CO)4(NH3) → Cr(CO)3(NH3)⁺ + CO + 2 e⁻ (L = NH3, ammine)", "note": "The methods disagree on the spin of Cr(CO)3(NH3)⁺: the quartet is lower in r²SCAN-D4, by up to 0.02 eV. The relaxed Cr(CO)3(NH3)⁺ is taken as the sextet in every method. ωB97M-V lies 0.76 eV outside the other functionals' range for this value, so the main value is unsure. In smaller compounds of transition metals where it did so, CCSD(T) usually lay towards the others.", "ωB97M-V": 6.9, "PBE0-D3(BJ)": 7.66, "r²SCAN-D4": 8.53, "B2GP-PLYP-D3(BJ)": 8.9}, {"member": "e⁻ + Cr(CO)4(NMe3) → Cr(CO)3(NMe3)⁺ + CO + 2 e⁻ (L = NMe3, trimethylamine)", "note": "The methods disagree on the spin of Cr(CO)3(NMe3)⁺: the quartet is lower in r²SCAN-D4, by up to 0.04 eV. The relaxed Cr(CO)3(NMe3)⁺ is taken as the sextet in every method. The methods disagree on the spin of Cr(CO)3(NMe3)⁺: the doublet is lower in r²SCAN-D4, by up to 0.12 eV. The relaxed Cr(CO)3(NMe3)⁺ is taken as the sextet in every method. Its own record has more doubts.", "ωB97M-V": 6.85, "PBE0-D3(BJ)": 7.58, "r²SCAN-D4": 8.43, "B2GP-PLYP-D3(BJ)": 8.9}, {"member": "e⁻ + Cr(CO)4(NCMe) → Cr(CO)3(NCMe)⁺ (rearranged) + CO + 2 e⁻ (L = NCMe, acetonitrile)", "note": "Cr(CO)3(NCMe)⁺ has 1 stretched or broken Cr–C bond (3.27 Å). So this value isn't comparable with an intact ion's. The methods disagree on the spin of Cr(CO)3(NCMe)⁺: the quartet is lower in r²SCAN-D4, by up to 0.06 eV. The relaxed Cr(CO)3(NCMe)⁺ is taken as the sextet in every method. ωB97M-V lies 0.80 eV outside the other functionals' range for this value, so the main value is unsure. In smaller compounds of transition metals where it did so, CCSD(T) usually lay towards the others.", "ωB97M-V": 6.69, "PBE0-D3(BJ)": 7.49, "r²SCAN-D4": 8.34, "B2GP-PLYP-D3(BJ)": 8.7}, {"member": "e⁻ + Cr(CO)4(OH2) → Cr(CO)3(OH2)⁺ + CO + 2 e⁻ (L = OH2, aqua)", "note": "The methods disagree on the spin of Cr(CO)3(OH2)⁺: the quartet is lower in r²SCAN-D4, by up to 0.05 eV. The relaxed Cr(CO)3(OH2)⁺ is taken as the sextet in every method. ωB97M-V lies 0.76 eV outside the other functionals' range for this value, so the main value is unsure. In smaller compounds of transition metals where it did so, CCSD(T) usually lay towards the others.", "ωB97M-V": 6.98, "PBE0-D3(BJ)": 7.74, "r²SCAN-D4": 8.63, "B2GP-PLYP-D3(BJ)": 8.94}, {"member": "e⁻ + Cr(CO)4(SMe2) → Cr(CO)3(SMe2)⁺ + CO + 2 e⁻ (L = SMe2, dimethyl sulfide)", "note": "The methods disagree on the spin of Cr(CO)3(SMe2)⁺: the quartet is lower in PBE0-D3(BJ) and r²SCAN-D4, by up to 0.18 eV. The relaxed Cr(CO)3(SMe2)⁺ is taken as the sextet in every method. ωB97M-V lies 0.78 eV outside the other functionals' range for this value, so the main value is unsure. In smaller compounds of transition metals where it did so, CCSD(T) usually lay towards the others.", "ωB97M-V": 7.07, "PBE0-D3(BJ)": 7.85, "r²SCAN-D4": 8.7, "B2GP-PLYP-D3(BJ)": 9.13}], "agreement": {"margin": 0.05, "all methods": {"on_each_member's_sign": {"agree": 13, "disagree": 0}, "on_each_pair's_order": {"agree": 67, "disagree": 1, "too_close_to_tell": 10}}, "PBE0-D3(BJ) against ωB97M-V": {"on_each_member's_sign": {"agree": 13, "disagree": 0}, "on_each_pair's_order": {"agree": 71, "disagree": 0, "too_close_to_tell": 7}, "mean_difference": 0.804, "mean_absolute_difference_as_percent_of_the_mean_size": 11.1, "mean_absolute_difference_in_changes_between_members_as_percent_of_their_mean_size": 13.0}, "r²SCAN-D4 against ωB97M-V": {"on_each_member's_sign": {"agree": 13, "disagree": 0}, "on_each_pair's_order": {"agree": 70, "disagree": 0, "too_close_to_tell": 8}, "mean_difference": 1.66, "mean_absolute_difference_as_percent_of_the_mean_size": 23.0, "mean_absolute_difference_in_changes_between_members_as_percent_of_their_mean_size": 16.6}, "B2GP-PLYP-D3(BJ) against ωB97M-V": {"on_each_member's_sign": {"agree": 13, "disagree": 0}, "on_each_pair's_order": {"agree": 70, "disagree": 0, "too_close_to_tell": 8}, "mean_difference": 1.99, "mean_absolute_difference_as_percent_of_the_mean_size": 27.5, "mean_absolute_difference_in_changes_between_members_as_percent_of_their_mean_size": 14.6}}}, {"quantity": "the threshold at 0 K of dissociative attachment, with the electron on what remains, in eV", "methods_and_checks": ["A threshold is the least energy that an electron has to bring for the parts at rest, with no barrier or resonance calculated, and a negative one means that the step gives out energy. Single points in PySCF, in a triple-zeta basis with diffuse functions (quadruple zeta for CCSD(T)), on ωB97X-D3(BJ) structures, with a shared spin–orbit shift and, unless the value is vertical, zero-point energy. A member may never have been made. Each ion has the lowest form that any start reached. Other isomers weren't searched for, and may lie lower. Thresholds of attachment aren't checked against measurements."], "members": [{"member": "e⁻ + Cr(C2H4)(CO)4 → Cr(C2H4)(CO)3⁻ + CO (L = C2H4, ethylene)", "note": "The double hybrid lies 1.12 eV outside the other functionals' range for this value. Either side may be wrong, as where one determinant describes a species badly. In the reference determinant of B2GP-PLYP-D3(BJ), Cr(C2H4)(CO)3⁻ is a mixture of spins (⟨S²⟩ is 1.53, against 0.75 for a pure doublet), which makes B2GP-PLYP-D3(BJ) less sure.", "ωB97M-V": 0.01, "PBE0-D3(BJ)": 0.05, "r²SCAN-D4": -0.04, "B2GP-PLYP-D3(BJ)": 1.17}, {"member": "e⁻ + Cr(C2Me2)(CO)4 → Cr(C2Me2)(CO)3⁻ (rearranged) + CO (L = C2Me2, 2-butyne)", "note": "Cr(C2Me2)(CO)3⁻ has 1 stretched or broken Cr–H bond (3.76 Å). So this value isn't comparable with an intact ion's. The double hybrid lies 0.61 eV outside the other functionals' range for this value. Either side may be wrong, as where one determinant describes a species badly. In the reference determinant of B2GP-PLYP-D3(BJ), Cr(C2Me2)(CO)3⁻ is a mixture of spins (⟨S²⟩ is 1.11, against 0.75 for a pure doublet), which makes B2GP-PLYP-D3(BJ) less sure.", "ωB97M-V": -0.09, "PBE0-D3(BJ)": 0.02, "r²SCAN-D4": -0.04, "B2GP-PLYP-D3(BJ)": 0.63}, {"member": "e⁻ + Cr(CO)5 → Cr(CO)4⁻ + CO (L = CO, carbonyl)", "note": "In the reference determinant of B2GP-PLYP-D3(BJ), Cr(CO)4⁻ is a mixture of spins (⟨S²⟩ is 0.96, against 0.75 for a pure doublet), which makes B2GP-PLYP-D3(BJ) less sure.", "ωB97M-V": 0.03, "PBE0-D3(BJ)": -0.03, "r²SCAN-D4": -0.15, "B2GP-PLYP-D3(BJ)": 0.1}, {"member": "e⁻ + Cr(CO)4(N2) → Cr(CO)3(N2)⁻ + CO (L = N2, dinitrogen)", "note": "The double hybrid lies 1.16 eV outside the other functionals' range for this value. Either side may be wrong, as where one determinant describes a species badly. In the reference determinant of B2GP-PLYP-D3(BJ), Cr(CO)3(N2)⁻ is a mixture of spins (⟨S²⟩ is 1.58, against 0.75 for a pure doublet), which makes B2GP-PLYP-D3(BJ) less sure.", "ωB97M-V": 0.16, "PBE0-D3(BJ)": 0.05, "r²SCAN-D4": -0.11, "B2GP-PLYP-D3(BJ)": 1.31}, {"member": "e⁻ + Cr(CO)4(CNMe) → Cr(CO)3(CNMe)⁻ + CO (L = CNMe, methyl isocyanide)", "note": "In the reference determinant of B2GP-PLYP-D3(BJ), Cr(CO)3(CNMe)⁻ is a mixture of spins (⟨S²⟩ is 0.97, against 0.75 for a pure doublet), which makes B2GP-PLYP-D3(BJ) less sure.", "ωB97M-V": 0.43, "PBE0-D3(BJ)": 0.39, "r²SCAN-D4": 0.24, "B2GP-PLYP-D3(BJ)": 0.66}, {"member": "e⁻ + Cr(CO)4(PF3) → Cr(CO)3(PF3)⁻ + CO (L = PF3, trifluorophosphine)", "ωB97M-V": -0.22, "PBE0-D3(BJ)": -0.2, "r²SCAN-D4": -0.27, "B2GP-PLYP-D3(BJ)": -0.19}, {"member": "e⁻ + Cr(CO)4(PH3) → Cr(CO)3(PH3)⁻ + CO (L = PH3, phosphine)", "note": "The double hybrid lies 0.72 eV outside the other functionals' range for this value. Either side may be wrong, as where one determinant describes a species badly. In the reference determinant of B2GP-PLYP-D3(BJ), Cr(CO)3(PH3)⁻ is a mixture of spins (⟨S²⟩ is 1.28, against 0.75 for a pure doublet), which makes B2GP-PLYP-D3(BJ) less sure.", "ωB97M-V": 0.51, "PBE0-D3(BJ)": 0.51, "r²SCAN-D4": 0.42, "B2GP-PLYP-D3(BJ)": 1.23}, {"member": "e⁻ + Cr(CO)4(PMe3) → Cr(CO)3(PMe3)⁻ + CO (L = PMe3, trimethylphosphine)", "note": "The quartet of Cr(CO)3(PMe3)⁻ lies too close to its doublet to be sure of its spin. In the reference determinant of B2GP-PLYP-D3(BJ), Cr(CO)3(PMe3)⁻ is a mixture of spins (⟨S²⟩ is 1.26, against 0.75 for a pure doublet), which makes B2GP-PLYP-D3(BJ) less sure.", "ωB97M-V": 0.81, "PBE0-D3(BJ)": 0.87, "r²SCAN-D4": 0.77, "B2GP-PLYP-D3(BJ)": 1.23}, {"member": "e⁻ + Cr(CO)4(NH3) → Cr(CO)3(NH3)⁻ + CO (L = NH3, ammine)", "note": "The double hybrid lies 1.37 eV outside the other functionals' range for this value. Either side may be wrong, as where one determinant describes a species badly. In the reference determinant of B2GP-PLYP-D3(BJ), Cr(CO)3(NH3)⁻ is a mixture of spins (⟨S²⟩ is 1.63, against 0.75 for a pure doublet), which makes B2GP-PLYP-D3(BJ) less sure.", "ωB97M-V": 0.93, "PBE0-D3(BJ)": 0.88, "r²SCAN-D4": 0.86, "B2GP-PLYP-D3(BJ)": 2.3}, {"member": "e⁻ + Cr(CO)4(NMe3) → Cr(CO)3(NMe3)⁻ + CO (L = NMe3, trimethylamine)", "note": "The methods disagree on the form of Cr(CO)3(NMe3)⁻: another is lower in B2GP-PLYP-D3(BJ), by up to 0.13 eV. The double hybrid lies 1.27 eV outside the other functionals' range for this value. Either side may be wrong, as where one determinant describes a species badly. Its own record has more doubts.", "ωB97M-V": 0.97, "PBE0-D3(BJ)": 0.95, "r²SCAN-D4": 0.89, "B2GP-PLYP-D3(BJ)": 2.24}, {"member": "e⁻ + Cr(CO)4(NCMe) → Cr(CO)3(NCMe)⁻ + CO (L = NCMe, acetonitrile)", "note": "The methods disagree on the form of Cr(CO)3(NCMe)⁻: another is lower in ωB97M-V, by up to 0.34 eV. The double hybrid lies 0.77 eV outside the other functionals' range for this value. Either side may be wrong, as where one determinant describes a species badly. Its own record has more doubts.", "ωB97M-V": -0.31, "PBE0-D3(BJ)": -0.31, "r²SCAN-D4": -0.42, "B2GP-PLYP-D3(BJ)": 0.46}, {"member": "e⁻ + Cr(CO)4(OH2) → Cr(CO)3(OH2)⁻ + CO (L = OH2, aqua)", "note": "The double hybrid lies 0.61 eV outside the other functionals' range for this value. Either side may be wrong, as where one determinant describes a species badly. The quartet of Cr(CO)3(OH2)⁻ lies too close to its doublet to be sure of its spin. Its own record has more doubts.", "ωB97M-V": 0.82, "PBE0-D3(BJ)": 0.8, "r²SCAN-D4": 0.74, "B2GP-PLYP-D3(BJ)": 1.44}, {"member": "e⁻ + Cr(CO)4(SMe2) → Cr(CO)3(SMe2)⁻ (rearranged) + CO (L = SMe2, dimethyl sulfide)", "note": "Cr(CO)3(SMe2)⁻ has 1 stretched or broken C–S bond (4.07 Å) and 1 new Cr–C contact at a bonding distance (2.12 Å). So this value isn't comparable with an intact ion's. That form came from a start with a ligand already split, which anions with most other ligands didn't have. ωB97M-V lies 0.31 eV outside the other functionals' range for this value, so the main value is unsure. In smaller compounds of transition metals where it did so, CCSD(T) usually lay towards the others. The double hybrid lies 1.08 eV outside the other functionals' range for this value. Either side may be wrong, as where one determinant describes a species badly. Its own record has more doubts.", "ωB97M-V": -0.7, "PBE0-D3(BJ)": -0.36, "r²SCAN-D4": -0.4, "B2GP-PLYP-D3(BJ)": 0.72}], "agreement": {"margin": 0.05, "all methods": {"on_each_member's_sign": {"agree": 7, "disagree": 5, "too_close_to_tell": 1}, "on_each_pair's_order": {"agree": 56, "disagree": 16, "too_close_to_tell": 6}}, "PBE0-D3(BJ) against ωB97M-V": {"on_each_member's_sign": {"agree": 9, "disagree": 0, "too_close_to_tell": 4}, "on_each_pair's_order": {"agree": 69, "disagree": 0, "too_close_to_tell": 9}, "mean_difference": 0.0208, "mean_absolute_difference_as_percent_of_the_mean_size": 14.5, "mean_absolute_difference_in_changes_between_members_as_percent_of_their_mean_size": 17.7}, "r²SCAN-D4 against ωB97M-V": {"on_each_member's_sign": {"agree": 9, "disagree": 1, "too_close_to_tell": 3}, "on_each_pair's_order": {"agree": 69, "disagree": 3, "too_close_to_tell": 6}, "mean_difference": -0.0662, "mean_absolute_difference_as_percent_of_the_mean_size": 26.0, "mean_absolute_difference_in_changes_between_members_as_percent_of_their_mean_size": 22.3}, "B2GP-PLYP-D3(BJ) against ωB97M-V": {"on_each_member's_sign": {"agree": 8, "disagree": 3, "too_close_to_tell": 2}, "on_each_pair's_order": {"agree": 61, "disagree": 12, "too_close_to_tell": 5}, "mean_difference": 0.765, "mean_absolute_difference_as_percent_of_the_mean_size": 166.1, "mean_absolute_difference_in_changes_between_members_as_percent_of_their_mean_size": 91.2}}}]}